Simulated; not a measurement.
{"formula": "K2ZnO2", "space_group": "Ibam", "property": "elastic stiffness", "method": {"name": "r²SCAN, from the stresses under strains of about 1% with the atoms relaxed, at 0 K", "program": "dft", "known_error": "In our tests of r²SCAN on semiconductors and insulators without moments, the bulk modulus was typically 6% from the measured one (167 crystals), and the shear modulus 4%, mostly too high (57)."}, "notes": ["The constants are the independent ones, in Voigt's notation, with x along a and y in the plane of a and b.", "The first three moduli are a polycrystal's, as Hill's means of Reuss's and Voigt's bounds, and they give the sound speeds and the Debye temperature. The hydrostatic bulk modulus is a single crystal's, in the limit of zero pressure. The minimum conductivity is Cahill's estimate of what vibrations alone would carry in the same solid fully disordered, at high temperature, and isn't the crystal's.", "An elastically stable crystal can still have unstable vibrations.", "The remaining notes are on the crystal's structure and ground state.", "The gap in r²SCAN is typically 20 to 30% too narrow, by our tests."], "caution": "Some of these results are doubtful; see the notes after them.", "structure": {"cell": {"a": 5.952, "b": 10.438, "c": 5.373}, "sites": [["K", "8j", 0.1372, 0.3475, 0], ["Zn", "4a", 0, 0, 0.25], ["O", "8j", 0.1854, 0.0957, 0]], "relaxed_in": "r²SCAN", "starting_structure": "a calculated one from the Materials Project"}, "values": {"bulk_modulus_GPa": 51.6, "shear_modulus_GPa": 14.5, "young_modulus_GPa": 39.8, "poisson_ratio": 0.37, "elastically_stable": true, "elastic_constants_GPa": {"C11": 70.4, "C12": 44.8, "C13": 33.9, "C22": 87.9, "C23": 28.6, "C33": 92.8, "C44": 6.5, "C55": 9.3, "C66": 19.9}, "density_g_per_cm3": 3.49, "hydrostatic_bulk_modulus_GPa": 51.5, "bulk_modulus_bounds_GPa": [51.5, 51.7], "shear_modulus_bounds_GPa": [12.3, 16.7], "universal_anisotropy_index": 1.8, "bulk_over_shear_modulus": 3.56, "young_moduli_along_x_y_z_GPa": [43.1, 58.7, 75.6], "linear_compressibilities_along_x_y_z_per_TPa": [7.75, 5.38, 6.29], "longitudinal_sound_speed_km_per_s": 4.51, "transverse_sound_speed_km_per_s": 2.04, "mean_sound_speed_km_per_s": 2.3, "debye_temperature_K": 268, "minimum_lattice_thermal_conductivity_W_per_m_K": 0.73}, "measured": ["Measured: density 3.36 g/cm³ (orthorhombic).", "Measured: density 3.36 g/cm³ (single crystal, directly measured, not X-ray)."], "ground_state": {"method": "r²SCAN", "program": "dft", "energy_above_hull_meV_per_atom": 0, "magnetic_order": "none"}, "notes_on_the_results": {"notes": ["The crystal is so anisotropic that its polycrystal's shear modulus, and what follows from that, is only a rough guide."]}, "run_times": {"this_property": ["r²SCAN relaxation in a fixed cell for the elastic constants, 7 runs (10 atoms, 128 k-points): from 9 s (2 steps) to 34 s (6 steps) on 4 vCPUs, summing to 2.3 min."]}}